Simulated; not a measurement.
{"formula": "Ca2AlTiSi2O9F", "space_group": "P1", "property": "surface energy and band edges", "of": {"face": "(0 1 0)", "terminations": ["SiO, with O at 0.34 Å, O at 0.97 Å and O at 1.18 Å beneath it as cut", "Ca, with O at 0.22 Å, O at 1.40 Å, Ca at 1.59 Å, SiO at 1.74 Å, O at 2.08 Å, O at 2.71 Å and F at 2.92 Å beneath it as cut"]}, "method": {"name": "r²SCAN on a slab", "program": "dft"}, "notes": ["The cut breaks 16.4 Ca–O (2.26 to 2.70 Å), 2.7 Si–O (1.64 Å) and 2.7 Ti–O (1.96 Å) bonds per nm², besides 2.7 Ca–O (3.13 Å) contacts, for the two new faces together.", "The slab's two sides differ, so its energy and stress are their means, and any pair of numbers is in the order of the terminations.", "The slab is bare and stoichiometric. A learned potential (PET-OMat) chose its cut.", "The remaining notes are on the crystal's structure and ground state.", "In a wide-gap oxide of Ti, V, Nb, Ta, Mo or W, the gap in r²SCAN is typically 0 to 15% below the measured edge of absorption, by our tests."], "caution": "Some of these results are doubtful; see the notes after them.", "values": {"mean_surface_energy_J_per_m2": null, "ionisation_energy_eV": null, "electron_affinity_eV": null}, "structure": {"cell": {"a": 5.358, "b": 5.423, "c": 7.043, "alpha": 104.78, "beta": 104.12, "gamma": 105.8}, "sites": [["Ca", "1a", 0, 0, 0], ["Ca", "1a", 0.3387, 0.6746, 0.5297], ["Al", "1a", 0.6697, 0.3357, 0.7703], ["Ti", "1a", 0.6754, 0.3291, 0.2452], ["Si", "1a", 0.3473, 0.6474, 0.0104], ["Si", "1a", 0.9886, 0.0255, 0.5226], ["O", "1a", 0.0405, 0.5762, 0.8498], ["O", "1a", 0.2966, 0.0979, 0.6802], ["O", "1a", 0.3574, 0.4466, 0.1506], ["O", "1a", 0.4187, 0.9559, 0.1724], ["O", "1a", 0.5619, 0.6423, 0.8804], ["O", "1a", 0.7423, 0.2687, 0.0132], ["O", "1a", 0.772, 0.0322, 0.6495], ["O", "1a", 0.9148, 0.7136, 0.3686], ["O", "1a", 0.983, 0.2259, 0.3832], ["F", "1a", 0.5948, 0.4032, 0.5255]], "relaxed_in": "r²SCAN", "starting_structure": "a calculated one from the Materials Project", "slab": {"atoms": 80, "thickness_A": 24.5, "surface_cell": {"a": 5.36, "b": 7.04, "gamma": 75.9}}}, "ground_state": {"method": "r²SCAN", "program": "dft", "energy_above_hull_meV_per_atom": 0, "magnetic_order": "none"}, "notes_on_the_results": {"notes": ["As cut, the slab has an electric field inside, from a polar cut or from charge that passes between its sides, and it wasn't relaxed. Another termination of this face needn't have one. Such a field tilts a slab's levels, and makes its energy depend on its thickness. So its figures are unreliable, and none is given as a value.", "The remaining notes are on the crystal's structure and ground state.", "Learned potentials relaxed some other structures of this formula and put them higher, and DFT didn't calculate them, so one may still be lower."], "on_the_method": {"known_error": "None applies, since it gives no value."}}, "run_times": {"this_property": ["The learned potential PET-OMat, first guess at the structure, which DFT may not use (16 atoms): 13 s on 4 vCPUs (Intel Xeon).", "The learned potential PET-OMat, screening and relaxations of candidate slabs, 5 runs (at most 128 atoms): from 3.9 min (1 face) to 19 min (17 faces) on 16 vCPUs (AMD EPYC), summing to 38 min.", "r²SCAN single point, 12 runs: from 16 s (64 atoms, 4 k-points, cell with vacuum) to 4.8 min (80 atoms, 88 k-points, cell with vacuum) on 16 vCPUs, summing to 17 min.", "r²SCAN single point, 6 runs (16 atoms): from 14 s (60 k-points) to 3.3 min (1,120 k-points) on 4 vCPUs, summing to 4.7 min.", "r²SCAN relaxation in a fixed cell (64 atoms, 6 k-points, cell with vacuum, 6 steps): 1.9 min on 4 vCPUs (Intel Xeon 6975P-C).", "r²SCAN relaxation in a fixed cell (96 atoms, 6 k-points, cell with vacuum, 7 steps): 60 s on 16 vCPUs (AMD EPYC).", "r²SCAN single point with band energies (96 atoms, 9 k-points, bands at 20 k-points, cell with vacuum): 1.9 min on 16 vCPUs (AMD EPYC).", "r²SCAN single point with band energies, 2 runs (16 atoms, bands at 1 k-point): 12 s (36 k-points) and 16 s (48 k-points) on 4 vCPUs (AMD EPYC).", "HSE06 single point with band energies (16 atoms, 36 k-points, bands at 3 k-points): 22 s on 16 vCPUs (AMD EPYC).", "HSE06 single point (64 atoms, 4 k-points, cell with vacuum): 55 s on 16 vCPUs (AMD EPYC).", "Together these used 16 vCPU-hours.", "These runs were for 6 cuts of its faces together."]}}